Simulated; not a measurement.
{"formula": "C7H5CdN3S2", "space_group": "P2_1/c", "property": "orbital make-up of the electronic states", "method": {"name": "r²SCAN+rVV10, with Löwdin's projections of the states", "program": "our DFT code", "known_error": "In our tests on 61 crystals, our DFT code and VASP agreed within 0.05 eV on a centre and 1 point on a share nine times in ten, but another choice of orbitals often changes a share by 10 to 60% of itself, and typically moves a centre by 0.1 eV, or by 0.3 for an early metal's d and 0.7 for a metal's p."}, "notes": ["Our DFT code projects the states on free atoms' orbitals, made orthogonal by Löwdin's method, and our own script averages over energy, so counts and shares are approximate.", "A shell's centre is the mean energy of the middle 80% of its filled states, over all its element's atoms, and its marks are the means around their 10% and 90% points. Its count includes its share of the bonds, so a formally empty shell has one too.", "In our tests against measurement (in arXiv:1505.05245 and arXiv:2007.11150), r²SCAN put the d states of Zn and Cd 1.6 to 3.2 eV too high.", "Energies are from the valence-band top, and states are counted down to −12 eV, or −17 for Cd 4d. A shell may have gaps between its marks, so its centre is a mean and needn't be a level. Weight in a distant band can pull a mark far out, and the centre too.", "The shares of the highest filled and the lowest empty state are means over any states that are degenerate with them. Those within 0.3 eV can differ, since a flatter band nearby can outweigh that state.", "The rest of the states lies in shells that aren't named, such as most elements' outer s, or in no orbital, as between the atoms. Most metals' empty p shells aren't projected on, so their neighbours' counts and shares take in part of that weight.", "The remaining notes are on the crystal's structure and ground state.", "The gap in r²SCAN+rVV10 is typically 20 to 30% too narrow, by our tests."], "caution": "Some of these results are doubtful; see the notes after them.", "structure": {"cell": {"a": 5.938, "b": 12.078, "c": 13.427, "beta": 102.74}, "sites": [["Cd", "4e", 0.1279, 0.1579, 0.0233], ["C", "4e", 0.0401, 0.0248, 0.6661], ["C", "4e", 0.1666, 0.6483, 0.1126], ["C", "4e", 0.1837, 0.0046, 0.382], ["C", "4e", 0.2184, 0.5486, 0.1637], ["C", "4e", 0.2205, 0.1061, 0.4306], ["C", "4e", 0.3202, 0.7177, 0.3644], ["C", "4e", 0.4438, 0.5818, 0.5932], ["N", "4e", 0.0485, 0.1767, 0.4338], ["N", "4e", 0.1486, 0.6934, 0.3883], ["N", "4e", 0.3806, 0.1098, 0.9243], ["H", "4e", 0.0737, 0.1032, 0.7057], ["H", "4e", 0.3008, 0.7083, 0.1093], ["H", "4e", 0.3276, 0.5501, 0.8807], ["H", "4e", 0.3949, 0.5302, 0.2018], ["H", "4e", 0.3922, 0.1326, 0.4693], ["S", "4e", 0.2014, 0.5446, 0.6233], ["S", "4e", 0.4451, 0.2465, 0.6719]], "relaxed_in": "r²SCAN+rVV10", "starting_structure": "a measured one from the Crystallography Open Database"}, "values": {"filled_shells": {"Cd 4d": {"electrons_per_atom": 10.0, "centre_eV": -7.01, "lower_mark_eV": -7.8, "upper_mark_eV": -5.5}, "C 2p": {"electrons_per_atom": 2.6, "centre_eV": -4.63, "lower_mark_eV": -9.2, "upper_mark_eV": -1.5}, "N 2p": {"electrons_per_atom": 3.7, "centre_eV": -3.59, "lower_mark_eV": -7.5, "upper_mark_eV": -0.6}, "H 1s": {"electrons_per_atom": 0.7, "centre_eV": -5.98, "lower_mark_eV": -10.2, "upper_mark_eV": -3.1}, "S 3p": {"electrons_per_atom": 4.4, "centre_eV": -2.13, "lower_mark_eV": -6.2, "upper_mark_eV": -0.2}}, "shares_within_0.3_eV_of_the_valence_band_top_percent": {"S 3p": 68, "N 2p": 25, "C 2p": 2, "Cd 4d": 2, "the rest": 2}, "shares_within_0.3_eV_of_the_conduction_band_bottom_percent": {"C 2p": 68, "N 2p": 23, "S 3p": 1, "H 1s": 1, "the rest": 7}, "shares_of_the_highest_filled_state_percent": {"S 3p": 67, "N 2p": 26, "Cd 4d": 3, "C 2p": 2, "the rest": 2}, "shares_of_the_lowest_empty_state_percent": {"C 2p": 69, "N 2p": 23, "H 1s": 1, "the rest": 6}}, "ground_state": {"method": "r²SCAN+rVV10", "program": "our DFT code", "energy_above_hull_meV_per_atom": 251, "magnetic_order": "none"}, "notes_on_the_results": {"notes": ["What a shell has below the lowest energy that is counted, as in the 2s bands of N, O and F, is left out, so its count can be short. That limit may run through a band here, so the marks and centres of H 1s may depend on it."]}, "run_times": {"this_property": ["Our DFT code, r²SCAN+rVV10 single point with density of states (72 atoms, 45 k-points, 250-point k-mesh for the density of states): 3.5 min on 16 vCPUs (AMD EPYC)."]}}